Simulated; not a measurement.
{"formula": "C13H15ClO7", "space_group": "P1", "property": "orbital make-up of the electronic states", "method": {"name": "r²SCAN+rVV10, with Löwdin's projections of the states", "program": "our DFT code", "known_error": "In our tests on 61 crystals, our DFT code and VASP agreed within 0.05 eV on a centre and 1 point on a share nine times in ten, but another choice of orbitals often changes a share by 10 to 60% of itself, and typically moves a centre by 0.1 eV, or by 0.3 for an early metal's d and 0.7 for a metal's p."}, "notes": ["Our DFT code projects the states on free atoms' orbitals, made orthogonal by Löwdin's method, and our own script averages over energy, so counts and shares are approximate.", "A shell's centre is the mean energy of the middle 80% of its filled states, over all its element's atoms, and its marks are the means around their 10% and 90% points. Its count includes its share of the bonds, so a formally empty shell has one too.", "Energies are from the valence-band top, and states are counted down to −12 eV. A shell may have gaps between its marks, so its centre is a mean and needn't be a level. Weight in a distant band can pull a mark far out, and the centre too.", "The shares of the highest filled and the lowest empty state are means over any states that are degenerate with them. Those within 0.3 eV can differ, since a flatter band nearby can outweigh that state.", "The rest of the states lies in shells that aren't named, such as most elements' outer s, or in no orbital, as between the atoms.", "The remaining notes are on the crystal's structure and ground state.", "In a crystal of molecules, the gap in r²SCAN+rVV10 was typically 35 to 45% narrower than by G₀W₀ in our tests."], "caution": "Some of these results are doubtful; see the notes after them.", "values": {"filled_shells": {"C 2p": {"electrons_per_atom": 2.5, "centre_eV": -6.16, "lower_mark_eV": -9.9, "upper_mark_eV": -2.0}, "H 1s": {"electrons_per_atom": 0.6, "centre_eV": -6.8, "lower_mark_eV": -10.3, "upper_mark_eV": -3.7}, "O 2p": {"electrons_per_atom": 4.5, "centre_eV": -5.37, "lower_mark_eV": -9.3, "upper_mark_eV": -2.4}, "Cl 3p": {"electrons_per_atom": 5.2, "centre_eV": -3.61, "lower_mark_eV": -6.9, "upper_mark_eV": -2.6}}, "shares_within_0.3_eV_of_the_valence_band_top_percent": {"C 2p": 62, "O 2p": 35, "H 1s": 1, "the rest": 2}, "shares_within_0.3_eV_of_the_conduction_band_bottom_percent": {"C 2p": 73, "O 2p": 22, "H 1s": 1, "the rest": 4}, "shares_of_the_highest_filled_state_percent": {"C 2p": 56, "O 2p": 41, "H 1s": 1, "the rest": 2}, "shares_of_the_lowest_empty_state_percent": {"C 2p": 74, "O 2p": 20, "H 1s": 1, "the rest": 5}}, "structure": {"cell": {"a": 4.926, "b": 5.506, "c": 12.62, "alpha": 98.57, "beta": 94, "gamma": 106.58}, "sites": [["C", "1a", 0, 0, 0], ["C", "1a", -0.0003, 0.2145, 0.451], ["C", "1a", 0.135, 1.0006, 0.2877], ["C", "1a", 0.5844, 0.7239, 0.5903], ["C", "1a", 0.7021, 0.4561, 0.3232], ["C", "1a", 0.7127, 0.4982, 0.4363], ["C", "1a", 0.84, 0.2351, 0.1598], ["C", "1a", 0.8415, 0.2904, 0.2742], ["C", "1a", 0.8589, 0.3777, 0.5001], ["C", "1a", 0.8821, 0.7113, 0.9592], ["C", "1a", 0.9005, 0.6452, 0.8396], ["C", "1a", 0.9814, 0.0769, 0.1164], ["C", "1a", 0.9917, 0.1693, 0.3381], ["H", "1a", -0.0093, 0.6069, 1.0053], ["H", "1a", 0.1215, 0.7295, 0.8253], ["H", "1a", 0.1121, 0.2504, 0.7667], ["H", "1a", 0.2247, 0.0561, 0.9854], ["H", "1a", 0.2279, -0.0066, 0.4603], ["H", "1a", 0.2172, 0.1596, 0.6595], ["H", "1a", 0.4663, 0.6803, 0.2999], ["H", "1a", 0.4658, 0.8621, 0.6058], ["H", "1a", 0.4853, 0.5527, 0.6241], ["H", "1a", 0.6138, 0.3087, 0.7839], ["H", "1a", 0.7221, 0.3192, 0.108], ["H", "1a", 0.7674, 0.7357, 0.7959], ["H", "1a", 0.8052, 0.8111, 0.6269], ["H", "1a", 0.8642, 0.409, 0.5871], ["H", "1a", 0.8905, 0.1033, 0.9531], ["O", "1a", 0.1296, 0.9619, 0.1792], ["O", "1a", 0.1467, 0.1015, 0.5125], ["O", "1a", 0.2687, 0.885, 0.3378], ["O", "1a", 0.2606, 0.1836, 0.7375], ["O", "1a", 0.5671, 0.5725, 0.2598], ["O", "1a", 0.5722, 0.662, 0.4764], ["O", "1a", 0.8235, 0.3773, 0.8008], ["Cl", "1a", 0.5121, 0.5955, 0.983]], "relaxed_in": "r²SCAN+rVV10", "starting_structure": "a measured one from the Crystallography Open Database"}, "ground_state": {"method": "r²SCAN+rVV10", "program": "our DFT code", "energy_above_hull_meV_per_atom": 212, "magnetic_order": "none"}, "notes_on_the_results": {"notes": ["What a shell has below the lowest energy that is counted, as in the 2s bands of N, O and F, is left out, so its count can be short. That limit may run through a band here, so the marks and centres of H 1s may depend on it.", "The remaining notes are on the crystal's structure and ground state.", "Its volume ends 5% smaller than in the measured structure from which it began. The calculation leaves out thermal and zero-point expansion."]}, "run_times": {"this_property": ["Our DFT code, r²SCAN+rVV10 single point with density of states (36 atoms, 90 k-points, 660-point k-mesh for the density of states): 2.2 min on 16 vCPUs (AMD EPYC)."]}}